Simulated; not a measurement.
{"formula": "Cd2ZnO3", "space_group": "Imm2", "property": "point defect", "of": {"defect": "Li on Cd's site"}, "method": {"name": "HSE06 supercell at one k-point, with the atoms held where r²SCAN left them after a search in PBEsol, and corrected for its size", "program": "VASP 6.6.1, with our DFT code for the band gap and the permittivities, and pydefect 0.10.1 for the correction", "known_error": "Only two deep acceptors' levels were checked, which were 0.06 and 0.13 eV deeper than measured; it binds localised holes less deeply than our study in r²SCAN, by up to 2 eV in the widest gaps."}, "notes": ["Only the nearest neighbours are listed, so longer bonds may be left out.", "The remaining notes are on the crystal's structure and ground state.", "The gap of an oxide of Zn, Cd, In or tetravalent Sn in r²SCAN is often half the real one."], "caution": "Some of these results are doubtful; see the notes after them.", "values": {"host_band_gap_eV": 1.26, "stable_charges": [0, -1], "further_charges_may_be_stable": true, "transition_levels": [{"charges": "0/-1", "above_valence_band_eV": 0.25, "below_conduction_band_eV": 1.01}]}, "structure": {"cell": {"a": 3.42, "b": 10.414, "c": 4.924}, "sites": [["Cd", "4d", 0, 0.3369, 0], ["Zn", "2a", 0, 0, 0.0044], ["O", "2b", 0, 0.5, 0.7157], ["O", "4d", 0, 0.1548, 0.7773]], "relaxed_in": "r²SCAN", "starting_structure": "a calculated one from the Alexandria database"}, "ground_state": {"method": "r²SCAN", "program": "our DFT code", "energy_above_hull_meV_per_atom": 77, "magnetic_order": "none"}, "notes_on_the_results": {"notes": ["Charges from +1 to −1 were calculated, in a supercell of 54 atoms whose images lie 10.3 Å apart. There, at one mean-value k-point, away from Γ, VASP relaxed ten defect structures with PBEsol, and then, with r²SCAN, the best at each charge that the defect held. A relaxation stops, often at its first step in the second functional, once it is predicted to gain under 4 meV more in the first or 8 meV in the second, and that gain is counted. One that runs out of steps may have up to 50 meV left. The size correction (after Kumagai and Oba) uses a static permittivity of 11.1 to 11.8 by axis, from our DFT code's perturbation theory with r²SCAN. That functional gives this crystal a direct gap of only 0.23 eV, so the permittivity is a rough one, from a coarse k-mesh that avoids the points of high symmetry.", "VASP then ran HSE06 on three of the defect's structures and on the perfect cell, with the atoms held. Those are the states that were stable in r²SCAN or might become so, and the hybrid hasn't tested any other charge. The valence-band top is the perfect cell's highest level, moved by r²SCAN's step from its k-point to the true top, and the gap of 1.3 eV is HSE06's by our DFT code.", "As the Fermi level rises through the gap, the defect's charge goes from 0 to −1. (0/−1) lies 0.25 eV above the valence-band top and 1.01 eV below the conduction-band bottom. No positive state was found to be stable in the gap (but no starting structure put a second hole into the first one's distortion).", "Counting from the valence-band top, the study from r²SCAN's energies, in the same gap, has (0/−1) at 0.20 eV. That study's energy at a charge of 0 isn't plain r²SCAN's, whose self-interaction tends to spread a carrier. The trapped hole's energy is taken from its orbital, as calculated in the same structure without that carrier.", "At a charge of −1, it has 4 O at 2.03 to 2.10 Å, where Cd had 4 O at 2.19 Å. At a charge of 0, with one unpaired electron and 71% of the atoms' spin on one O, it has 4 O at 1.97 to 2.31 Å, where Cd had 4 O at 2.19 Å.", "At a charge of +1, HSE06 leaves a force of 1.0 eV/Å, net of any in the perfect cell, on an atom of a localised state that misses being stable by 0.09 eV, so that state might gain up to some tenths of an eV by relaxing."]}, "run_times": {"this_property": ["Our DFT code, r²SCAN single point (6 atoms, 120 k-points): 5 s on 4 vCPUs (Intel Xeon 6975P-C).", "Our DFT code, HSE06 single point (6 atoms, 243 k-points): 35 s on 16 vCPUs (AMD EPYC).", "Our DFT code, r²SCAN single point with band energies (6 atoms, 243 k-points, bands at 4 k-points): 11 s on 4 vCPUs (Intel Xeon 6975P-C).", "Our DFT code, r²SCAN DFPT permittivity and Born charges with their ground state (6 atoms, 135 k-points): 6.2 min on 4 vCPUs (AMD EPYC 7R32).", "Our DFT code, r²SCAN DFPT Γ-point phonons with their ground state (6 atoms, 135 k-points): 12 min on 4 vCPUs (Intel Xeon 6975P-C).", "pydefect, finite-size charge corrections, 18 runs: 2 to 3 s each on 4 vCPUs, summing to 43 s.", "Its runs, timed or not, include those on the perfect crystal, and the semilocal search for the defect's structures."]}}